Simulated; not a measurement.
{"formula": "GaF3", "space_group": "Cmcm", "property": "Seebeck coefficient against doping and temperature", "of": {"carriers": "holes"}, "method": {"name": "Boltzmann equation at a constant relaxation time, on r²SCAN's bands with spin–orbit coupling", "program": "The DFT code and BoltzTraP2 26.3.1", "known_error": "In our only tests with gaps over 1 eV in r²SCAN, on three oxides and TiCoSb, whose gaps reach 2.2 eV, it fell short of all 14 measured coefficients, typically by a third."}, "notes": ["BoltzTraP2 interpolated the bands from 61 k-points that symmetry leaves distinct, and misses further points near the edges by about 1 meV.", "Each mass is that of one parabolic band with as many holes and the same conductivity or Seebeck coefficient.", "The values without an axis are for grains of all orientations side by side.", "While one sign of carrier conducts, the coefficient depends on how the relaxation time changes with energy, and not on its length. The second set of values has scattering in proportion to the density of states, which in doped crystals missed measurements by more, nearly always falling short, and sometimes had the wrong sign.", "Doping only moves the Fermi level in the static crystal's bands, which is crude at 10²¹ per cm³. Phonon drag and polarons are left out, and whether the crystal can be so doped or so heated isn't calculated.", "The remaining notes are on the crystal's structure and ground state.", "The gap of a halide in r²SCAN is typically 25 to 35% too narrow, by our tests."], "caution": "Some of these results are doubtful; see the notes after them.", "values": {"net_doping_per_cm3": [1e+18, 1e+19, 1e+20, 1e+21], "seebeck_coefficient_microvolt_per_K": {"300 K": [766, 568, 370, 177], "600 K": [841, 643, 444, 249], "900 K": [894, 696, 498, 302]}, "seebeck_coefficient_with_scattering_by_density_of_states_microvolt_per_K": {"300 K": [715, 517, 320, 133], "600 K": [799, 601, 403, 208], "900 K": [849, 651, 453, 256]}, "seebeck_coefficient_by_axis_microvolt_per_K": {"a": {"300 K": [787, 589, 393, 213], "600 K": [891, 692, 494, 300], "900 K": [935, 737, 539, 342]}, "b": {"300 K": [738, 540, 342, 150], "600 K": [828, 630, 432, 239], "900 K": [885, 688, 489, 294]}, "c": {"300 K": [782, 584, 385, 185], "600 K": [831, 633, 434, 235], "900 K": [881, 683, 484, 288]}}, "conductivity_over_relaxation_time_1e18_per_ohm_m_s": {"300 K": [0.0024, 0.024, 0.24, 2.1], "600 K": [0.0015, 0.015, 0.15, 1.4], "900 K": [0.0011, 0.011, 0.11, 1.0]}, "conductivity_over_relaxation_time_by_axis_1e18_per_ohm_m_s": {"a": {"300 K": [0.00094, 0.0094, 0.093, 0.86], "600 K": [0.0008, 0.008, 0.08, 0.79], "900 K": [0.00072, 0.0072, 0.072, 0.72]}, "b": {"300 K": [0.0028, 0.028, 0.27, 2.2], "600 K": [0.0015, 0.015, 0.14, 1.3], "900 K": [0.001, 0.01, 0.1, 0.96]}, "c": {"300 K": [0.0035, 0.035, 0.35, 3.3], "600 K": [0.0022, 0.022, 0.22, 2.0], "900 K": [0.0015, 0.015, 0.15, 1.4]}}, "fermi_level_below_the_valence_band_top_eV": {"300 K": [-0.18, -0.12, -0.06, 0.01], "600 K": [-0.41, -0.29, -0.17, -0.05], "900 K": [-0.67, -0.49, -0.31, -0.13]}, "conductivity_mass_in_electron_masses": {"300 K": [12, 12, 12, 13], "600 K": [19, 19, 19, 20], "900 K": [26, 26, 26, 27]}, "seebeck_mass_in_electron_masses": {"300 K": [8.2, 8.2, 8.2, 7.8], "600 K": [7.4, 7.4, 7.4, 7.2], "900 K": [7.4, 7.5, 7.5, 7.4]}, "highest_power_factor_over_relaxation_time_1e10_W_per_m_K2_s": {"300 K": 6.7, "600 K": 8.6, "900 K": 9.4}, "doping_at_that_power_factor_per_cm3": {"300 K": 1e+21, "600 K": 1e+21, "900 K": 1e+21}, "seebeck_coefficient_at_that_power_factor_microvolt_per_K": {"300 K": 180, "600 K": 249, "900 K": 302}, "gap_of_these_bands_eV": 6.21}, "structure": {"cell": {"a": 7.204, "b": 12.325, "c": 7.284}, "sites": [["Ga", "4a", 0, 0, 0], ["Ga", "8d", 0.25, 0.25, 0], ["F", "4c", 0, 0.0413, 0.25], ["F", "8f", 0, 0.2841, 0.0512], ["F", "8g", 0.2098, 0.7163, 0.25], ["F", "16h", 0.1862, 0.104, 0.5468]], "relaxed_in": "r²SCAN", "starting_structure": "a calculated one from the Materials Cloud three-dimensional crystals database, as copied in the data set Massive Atomic Diversity"}, "ground_state": {"method": "r²SCAN", "program": "dft", "energy_above_hull_meV_per_atom": 10, "magnetic_order": "none"}, "notes_on_the_results": {"notes": ["The holes are so heavy that they may hop rather than move in bands, which the calculation assumes.", "The bands have a gap of 6.21 eV, against a gap of 6.21 eV without spin–orbit coupling.", "Within 0.3 eV of their top, the valence bands have maxima at Γ (one valley), at Γ (one valley, 0.07 eV lower), at the zone-boundary point k = (0, 0, 0.5) (one valley, 0.17 eV lower), at a point near k = (0.6, 0, 0) (2 valleys, 0.17 eV lower) and further off at other points. Here k is in the reciprocal axes of the conventional cell. Valleys with a barrier of under 15 meV between them count as one.", "The highest power factor is sought among the dopings of 10¹⁷ to 10²¹ per cm³ that give the coefficient the carriers' own sign, and leave the Fermi level within 0.5 eV of the gap. At 600 and 900 K it is still rising at one of those limits.", "The remaining notes are on the crystal's structure and ground state.", "The crystal lies 10 meV per atom above another structure of this formula, a measured one (COD 8100893) in space group R-3c."]}, "run_times": {"this_property": ["r²SCAN+SOC single point with band energies, 3 runs (24 atoms, 36 k-points): from 19 s (bands at 5 k-points) to 35 s (bands at 50 k-points) on 16 vCPUs (AMD EPYC), summing to 78 s.", "BoltzTraP2, band interpolation and Boltzmann transport (24 atoms, 30 bands, 61 irreducible k-points): 7 s on 4 vCPUs (AMD EPYC).", "BoltzTraP2, band interpolation and search for valleys (24 atoms, 30 bands, 61 irreducible k-points): 2 s on 4 vCPUs (AMD EPYC).", "Together these used 21 vCPU-minutes."]}}